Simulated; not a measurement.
{"formula": "Ba2Mn(HPO4)2(H2PO4)2", "space_group": "P2_1/c", "property": "effective masses", "method": {"name": "r²SCAN+U without spin–orbit coupling or phonons, as the bare bands' conductivity masses, averaged over each edge's carriers at 300 K", "program": "The DFT code and BoltzTraP2 26.3.1"}, "notes": ["A carrier's mass is the harmonic mean over directions.", "The distance to the next band is the least at one k-point, among the states within 0.1 eV of the edge.", "A density-of-states mass is that of one band with both spins which would hold as many carriers.", "The moments are held in their order, which a real crystal may have lost at 300 K. Another order, even of nearly the same energy, can halve or double a heavy mass.", "Values are capped at 50 mₑ. A heavier mass is only rough, and the interpolation's noise can make it far too light.", "These masses can depend strongly on the U, and with the same U two codes differed by a quarter in one of our tests. Real carriers in such a crystal may hop as small polarons, which are left out.", "The remaining notes are on the crystal's structure and ground state.", "In our tests on oxides of divalent Mn or Ni, the gap in r²SCAN with a U was mostly too narrow, by up to 1.8 eV.", "r²SCAN+U can choose the wrong magnetic order, or give one to a crystal that really has none."], "caution": "Some of these results are doubtful; see the notes after them.", "values": {"electron_mass_mₑ": 0.48, "electron_masses_by_direction_mₑ": {"at 11° from [10−1]": 0.46, "along b": 0.48, "at 31° from [101]": 0.51}, "electron_density_of_states_mass_mₑ": 0.3, "effective_density_of_conduction_states_at_300_K_per_cm3": 4.2e+18, "conduction_bottom_at": "Γ", "distance_to_the_next_conduction_band_of_its_spin_eV": 0.96, "distance_to_the_conduction_bottom_of_the_other_spin_eV": 0.17, "hole_mass_mₑ": 31, "hole_masses_by_direction_mₑ": {"along a": 11, "along b": "over 50", "normal to the ab plane": "over 50"}, "hole_density_of_states_mass_mₑ": 10, "effective_density_of_valence_states_at_300_K_per_cm3": 7.9e+20, "valence_top_at": "Γ", "distance_to_the_next_valence_band_of_its_spin_eV": 0.0, "distance_to_the_valence_top_of_the_other_spin_eV": 1.31}, "structure": {"cell": {"a": 5.417, "b": 10.125, "c": 12.181, "beta": 99.88}, "sites": [["Ba", "4e", 0.133, 0.1498, 0.3226], ["Mn", "2a", 0, 0, 0], ["H", "4e", 0.2997, 0.5385, 0.0702], ["H", "4e", 0.3828, 0.6778, 0.7547], ["H", "4e", 0.4244, 0.1791, 0.0584], ["P", "4e", 0.2389, 0.7, 0.9477], ["P", "4e", 0.4194, 0.0116, 0.8069], ["O", "4e", 0.0784, 0.7168, 0.5106], ["O", "4e", 0.1603, 0.6953, 0.8225], ["O", "4e", 0.1824, 0.0106, 0.8573], ["O", "4e", 0.2386, 0.5514, 0.9872], ["O", "4e", 0.3504, 0.0501, 0.1195], ["O", "4e", 0.3801, 0.5584, 0.1937], ["O", "4e", 0.4746, 0.1627, 0.7868], ["O", "4e", 0.4745, 0.2382, 0.5212]], "relaxed_in": "r²SCAN+U (U = 1.7 eV on Mn)", "starting_structure": "a measured one from the Crystallography Open Database"}, "ground_state": {"method": "r²SCAN+U", "program": "dft", "energy_above_hull_meV_per_atom": 0, "magnetic_order": "ferromagnetic", "kind_of_order_is_decided_in_this_method": false}, "notes_on_the_results": {"notes": ["Holes, whose edge lies at Γ: 11.2 mₑ along a, 270 along b and 320 normal to the ab plane, with a harmonic mean of 31.2. Their density-of-states mass, that of one band with both spins which would hold as many carriers as all their valleys do, is 10.0 mₑ. At the edge's own wavevector, the next band of its spin lies 0.02 eV lower. Among the states within 0.1 eV of the edge, that vertical distance falls to zero. The other spin's edge lies about 1.31 eV lower.", "The remaining notes are on the crystal's structure and ground state.", "The magnetic order is undecided, since the lowest states are too close to rank with confidence.", "The gap depends on the order: in r²SCAN+U and on the same k-points, another state, with opposed spins and no net moment, has a gap that is 0.12 eV wider."], "on_the_method": {"known_error": "We have no test on magnets or on bands as narrow as its holes', whose masses depend strongly on the functional and the U, and whose real carriers often hop as small polarons."}}, "run_times": {"this_property": ["r²SCAN+U single point with band energies, 8 runs (58 atoms, 72 k-points, spin-polarised): from 37 s (bands at 1 k-point) to 3.5 min (bands at 160 k-points) on 16 vCPUs, summing to 19 min.", "BoltzTraP2, band interpolation and Boltzmann transport (58 atoms, 6 bands, 264 irreducible k-points): 4 s on 4 vCPUs (AMD EPYC).", "Together these used 4.9 vCPU-hours."]}}